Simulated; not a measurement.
{"formula": "Mn2Pd3Au2", "space_group": "C2/m", "property": "orbital make-up of the electronic states", "method": {"name": "r²SCAN, with Löwdin's projections of the states", "program": "our DFT code", "known_error": "In our tests on 61 crystals, our DFT code and VASP agreed within 0.05 eV on a centre and 1 point on a share nine times in ten, but another choice of orbitals often changes a share by 10 to 60% of itself, and typically moves a centre by 0.1 eV, or by 0.3 for an early metal's d and 0.7 for a metal's p."}, "notes": ["Our DFT code projects the states on free atoms' orbitals, made orthogonal by Löwdin's method, and our own script averages over energy, so counts and shares are approximate.", "A shell's centre is the mean energy of the middle 80% of its filled states, over all its element's atoms, and its marks are the means around their 10% and 90% points. Its count includes its share of the bonds, so a formally empty shell has one too.", "Energies are from the Fermi level, and states are counted down to −12 eV. A shell may have gaps between its marks, so its centre is a mean and needn't be a level. Weight in a distant band can pull a mark far out, and the centre too.", "Densities of states are of both spins, and are converged to about 5%, except beside narrow peaks and in dips. Those at the Fermi level are averaged over about 0.1 eV, so beside a steep edge they take in its tail.", "These states are calculated without spin–orbit coupling, which would split Au 5d.", "The remaining notes are on the crystal's structure and ground state.", "r²SCAN can give a metal moments that are too large, or that the real one lacks, and can choose the wrong order."], "caution": "Some of these results are doubtful; see the notes after them.", "structure": {"cell": {"a": 8.955, "b": 3.894, "c": 6.354, "beta": 98.26}, "sites": [["Mn", "4i", 0.4244, 0, 0.2649], ["Pd", "2a", 0, 0, 0], ["Pd", "4i", 0.2817, 0, 0.8558], ["Au", "4i", 0.1378, 0, 0.4245]], "relaxed_in": "r²SCAN", "starting_structure": "a calculated one from the Alexandria database"}, "values": {"filled_shells": {"Mn 3d": {"electrons_per_atom": 5.4, "centre_eV": -3.33, "lower_mark_eV": -5.2, "upper_mark_eV": -1.6}, "Pd 4d": {"electrons_per_atom": 9.4, "centre_eV": -2.7, "lower_mark_eV": -4.9, "upper_mark_eV": -1.0}, "Au 5d": {"electrons_per_atom": 9.7, "centre_eV": -4.76, "lower_mark_eV": -6.2, "upper_mark_eV": -2.4}}, "states_at_the_fermi_level_per_eV_per_atom": 0.38, "mean_states_per_eV_per_atom_in_ranges_from_the_fermi_level": {"−1.5 to 0 eV": 0.84, "−0.3 to 0 eV": 0.38, "0 to 0.3 eV": 0.35, "0 to 1.5 eV": 0.39}, "shares_at_the_fermi_level_percent": {"Pd 4d": 30, "Mn 3d": 17, "Au 5d": 6, "the rest": 46}, "states_at_the_fermi_level_per_eV_per_atom_of_its_element": {"Mn 3d": 0.23, "Pd 4d": 0.27, "Au 5d": 0.078}}, "ground_state": {"method": "r²SCAN", "program": "our DFT code", "energy_above_hull_meV_per_atom": 54, "magnetic_order": "antiferromagnetic"}, "notes_on_the_results": {"notes": ["Within 1.5 eV of the Fermi level the density of states, per eV and atom and averaged over about 0.1 eV, is highest (1.38) at the lower end of that range. Within 1.5 eV of the Fermi level it is lowest (0.29) at +0.40 eV.", "The rest of the states lies in shells that aren't named, such as most elements' outer s, or in no orbital, as between the atoms. At the Fermi level it is so large that the named shells are a poor description. Most metals' empty p shells aren't projected on, so their neighbours' counts and shares take in part of that weight."]}, "run_times": {"this_property": ["Our DFT code, r²SCAN single point with density of states (14 atoms, 10×10×10 k-mesh, 18×18×18 k-mesh for the density of states, spin-polarised): 5.2 min on 16 vCPUs (AMD EPYC)."]}}